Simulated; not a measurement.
{"formula": "Ti3O5", "space_group": "C2/c", "property": "a calculation that gave no result", "of": {"calculation": "a swap", "settings": {"elements": "electronegative"}}, "method": {"name": "a swap, for the crystal as relaxed in r²SCAN+U (U = 1.4 eV on Ti)", "program": "dft"}, "notes": ["Those differ slightly, which adds to the error of any difference between the runs, and can by itself fail a check.", "The remaining notes are on the crystal's structure and ground state.", "A real form can lie above another if it is made at high pressure or temperature. DFT can also misrank two forms, as r²SCAN puts rutile above anatase, and hcp Co above bcc.", "r²SCAN+U can choose the wrong magnetic order, or give one to a crystal that really has none.", "A U can give moments to a compound with one d electron that really has none, as it does the metal SrVO₃, and VO₂, whose ions really pair."], "caution": "The crystal's structure or ground state is in some doubt; see the notes after the results.", "structure": {"cell": {"a": 10.406, "b": 5.056, "c": 7.191, "beta": 112.79}, "sites": [["Ti", "4a", 0, 0, 0], ["Ti", "8f", 0.1324, 0.4899, 0.227], ["O", "4e", 0, 0.1877, 0.25], ["O", "8f", 0.0744, 0.3348, 0.942], ["O", "8f", 0.1849, 0.1469, 0.6538]], "relaxed_in": "r²SCAN+U (U = 1.4 eV on Ti)", "starting_structure": "a measured one from the Crystallography Open Database"}, "ground_state": {"method": "r²SCAN+U", "program": "dft", "energy_above_hull_meV_per_atom": 14, "magnetic_order": "ferromagnetic", "kind_of_order_is_decided_in_this_method": false}, "notes_on_the_results": {"notes": ["The calculation didn't finish.", "The remaining notes are on the crystal's structure and ground state.", "The crystal lies 14 meV per atom above another structure of this formula, one from our own calculations in space group Cmc2_1.", "The magnetic order is undecided, since the lowest states are too close to rank with confidence."]}, "run_times": {"this_calculation": ["The learned potential PET-OMat, relaxations of a supercell with an antisite pair (96 atoms, 8 defect positions): 54 s on 16 vCPUs (AMD EPYC).", "r²SCAN+U relaxation in a fixed cell, unconverged, 3 runs (96 atoms, 18 k-points, spin-polarised): from 48 min (60 steps) to 68 min (62 steps) on 16 vCPUs (AMD EPYC), summing to 2.8 h.", "r²SCAN+U relaxation in a fixed cell, 3 runs (96 atoms, 18 k-points, spin-polarised): from 15 min (17 steps) to 42 min (33 steps) on 16 vCPUs (AMD EPYC), summing to 94 min.", "r²SCAN+U single point, 2 runs (96 atoms, 18 k-points, spin-polarised): 14 min each on 16 vCPUs (AMD EPYC).", "r²SCAN+U single point (96 atoms, 18 k-points, spin-polarised): 50 min on 32 vCPUs (AMD EPYC).", "r²SCAN+U relaxation in a fixed cell, with its SCF unconverged, 3 runs (96 atoms, 18 k-points, spin-polarised): from 69 min (1 step) to 96 min (5 steps) on 16 vCPUs (AMD EPYC), summing to 4.1 h.", "r²SCAN+U relaxation in a fixed cell, unfinished, 3 runs (96 atoms, 18 k-points, spin-polarised): 5.0 h each on 32 vCPUs (AMD EPYC), summing to 15 h.", "r²SCAN+U relaxation in a fixed cell, unfinished, 2 runs (96 atoms, 18 k-points, spin-polarised): 5.0 h each on 16 vCPUs (AMD EPYC).", "r²SCAN+U single point, with its SCF unconverged (96 atoms, 18 k-points, spin-polarised): 27 min on 16 vCPUs (AMD EPYC).", "r²SCAN+U single point, 2 runs (16 atoms, spin-polarised): 10 s (108 k-points) and 38 s (864 k-points) on 16 vCPUs (AMD EPYC).", "Together these used 818 vCPU-hours."]}}